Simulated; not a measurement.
{"series": "on hydroxylated α-Al₂O₃(0001), with 15.3 bridging OH per nm²: first a precursor of Al binds at O–H and loses Me as CH₄; and in this step O₃ enters the grafted atom's bond to Me", "what_changes": "the rest of the precursor", "about": "These values are gathered from the members' own records, and the series may have further members that aren't given here. A pair of members is compared in the methods that have both. The methods disagree on it if two put it in opposite orders, each by more than any stated margin, and it's otherwise too close to tell if one is within that margin. Signs are counted likewise. A percentage is null where the mean size is within the margin. Agreement between methods doesn't show that they're right.", "quantities": [{"quantity": "the barrier from the lowest earlier minimum on the surface to the saddle, in eV", "methods_and_checks": ["Plane-wave PAW DFT on slabs in the DFT code, with no zero-point terms. A learned potential proposed the structures, r²SCAN+rVV10 converged them, and any other method is a single point on those. This sort of step hasn't been checked against measurements. Where 17 of our saddles' energies from the gas were set against experiments, mostly for small molecules on silicon and metals, r²SCAN+rVV10 was off by 0.38 eV on average (70% of their mean size), and too low in 16. On the same structures the error was 0.30 eV (55%) in rev-vdW-DF2, 0.28 eV (51%) in RPBE. RPBE has no dispersion term, so can put a state that dispersion binds, as it does a large adsorbed molecule, far too high. The methods' agreement is therefore also counted without it."], "members": [{"member": "AlMe₂(OiPr) monomer", "note": "Only a later part of the step has a saddle."}, {"member": "AlMe₂Cl monomer", "note": "Its own record lists a doubt. Its path starts with one bond already parted, for which no saddle was located.", "r²SCAN+rVV10": 0.11, "HSE06-D3(BJ)": 0.2, "rev-vdW-DF2": 0.0, "RPBE": 0.12, "ωB97M-V": 0.23}, {"member": "AlMe₃ monomer", "note": "Its own record lists a doubt. The program warned of one of its states in rev-vdW-DF2 and RPBE.", "r²SCAN+rVV10": 0.24, "HSE06-D3(BJ)": 0.31, "rev-vdW-DF2": 0.19, "RPBE": 0.24, "ωB97M-V": 0.37}], "agreement": {"margin": 0.03, "all methods but RPBE": {"on_each_member's_sign": {"agree": 1, "disagree": 0, "too_close_to_tell": 1}, "on_each_pair's_order": {"agree": 1, "disagree": 0}}, "all methods": {"on_each_member's_sign": {"agree": 1, "disagree": 0, "too_close_to_tell": 1}, "on_each_pair's_order": {"agree": 1, "disagree": 0}}, "HSE06-D3(BJ) against r²SCAN+rVV10": {"on_each_member's_sign": {"agree": 2, "disagree": 0}, "on_each_pair's_order": {"agree": 1, "disagree": 0}, "mean_difference": 0.08, "mean_absolute_difference_as_percent_of_the_mean_size": 45.7, "mean_absolute_difference_in_changes_between_members_as_percent_of_their_mean_size": 15.4}, "rev-vdW-DF2 against r²SCAN+rVV10": {"on_each_member's_sign": {"agree": 1, "disagree": 0, "too_close_to_tell": 1}, "on_each_pair's_order": {"agree": 1, "disagree": 0}, "mean_difference": -0.08, "mean_absolute_difference_as_percent_of_the_mean_size": 45.7, "mean_absolute_difference_in_changes_between_members_as_percent_of_their_mean_size": 46.2}, "ωB97M-V against r²SCAN+rVV10": {"on_each_member's_sign": {"agree": 2, "disagree": 0}, "on_each_pair's_order": {"agree": 1, "disagree": 0}, "mean_difference": 0.125, "mean_absolute_difference_as_percent_of_the_mean_size": 71.4, "mean_absolute_difference_in_changes_between_members_as_percent_of_their_mean_size": 7.7}, "RPBE against r²SCAN+rVV10": {"on_each_member's_sign": {"agree": 2, "disagree": 0}, "on_each_pair's_order": {"agree": 1, "disagree": 0}, "mean_difference": 0.005, "mean_absolute_difference_as_percent_of_the_mean_size": 2.9, "mean_absolute_difference_in_changes_between_members_as_percent_of_their_mean_size": 7.7}}}, {"quantity": "the largest rise on the whole way from the reactants to the products, any desorption included, in eV", "methods_and_checks": ["Plane-wave PAW DFT on slabs in the DFT code, with no zero-point terms. A learned potential proposed the structures, r²SCAN+rVV10 converged them, and any other method is a single point on those. This sort of step hasn't been checked against measurements. Where 17 of our saddles' energies from the gas were set against experiments, mostly for small molecules on silicon and metals, r²SCAN+rVV10 was off by 0.38 eV on average (70% of their mean size), and too low in 16. On the same structures the error was 0.30 eV (55%) in rev-vdW-DF2, 0.28 eV (51%) in RPBE. RPBE has no dispersion term, so can put a state that dispersion binds, as it does a large adsorbed molecule, far too high. The methods' agreement is therefore also counted without it."], "members": [{"member": "AlMe₂(OiPr) monomer", "note": "Only a later part of the step has a saddle."}, {"member": "AlMe₂Cl monomer", "note": "Its own record lists a doubt. Its path starts with one bond already parted, for which no saddle was located.", "r²SCAN+rVV10": 0.11, "HSE06-D3(BJ)": 0.2, "rev-vdW-DF2": 0.0, "RPBE": 0.12, "ωB97M-V": 0.23}, {"member": "AlMe₃ monomer", "note": "Its own record lists a doubt. The program warned of one of its states in rev-vdW-DF2 and RPBE.", "r²SCAN+rVV10": 0.24, "HSE06-D3(BJ)": 0.31, "rev-vdW-DF2": 0.19, "RPBE": 0.24, "ωB97M-V": 0.37}], "agreement": {"margin": 0.03, "all methods but RPBE": {"on_each_member's_sign": {"agree": 1, "disagree": 0, "too_close_to_tell": 1}, "on_each_pair's_order": {"agree": 1, "disagree": 0}}, "all methods": {"on_each_member's_sign": {"agree": 1, "disagree": 0, "too_close_to_tell": 1}, "on_each_pair's_order": {"agree": 1, "disagree": 0}}, "HSE06-D3(BJ) against r²SCAN+rVV10": {"on_each_member's_sign": {"agree": 2, "disagree": 0}, "on_each_pair's_order": {"agree": 1, "disagree": 0}, "mean_difference": 0.08, "mean_absolute_difference_as_percent_of_the_mean_size": 45.7, "mean_absolute_difference_in_changes_between_members_as_percent_of_their_mean_size": 15.4}, "rev-vdW-DF2 against r²SCAN+rVV10": {"on_each_member's_sign": {"agree": 1, "disagree": 0, "too_close_to_tell": 1}, "on_each_pair's_order": {"agree": 1, "disagree": 0}, "mean_difference": -0.08, "mean_absolute_difference_as_percent_of_the_mean_size": 45.7, "mean_absolute_difference_in_changes_between_members_as_percent_of_their_mean_size": 46.2}, "ωB97M-V against r²SCAN+rVV10": {"on_each_member's_sign": {"agree": 2, "disagree": 0}, "on_each_pair's_order": {"agree": 1, "disagree": 0}, "mean_difference": 0.125, "mean_absolute_difference_as_percent_of_the_mean_size": 71.4, "mean_absolute_difference_in_changes_between_members_as_percent_of_their_mean_size": 7.7}, "RPBE against r²SCAN+rVV10": {"on_each_member's_sign": {"agree": 2, "disagree": 0}, "on_each_pair's_order": {"agree": 1, "disagree": 0}, "mean_difference": 0.005, "mean_absolute_difference_as_percent_of_the_mean_size": 2.9, "mean_absolute_difference_in_changes_between_members_as_percent_of_their_mean_size": 7.7}}}, {"quantity": "the saddle's energy from the gas, in eV", "methods_and_checks": ["Plane-wave PAW DFT on slabs in the DFT code, with no zero-point terms. A learned potential proposed the structures, r²SCAN+rVV10 converged them, and any other method is a single point on those. This sort of step hasn't been checked against measurements. Where 17 of our saddles' energies from the gas were set against experiments, mostly for small molecules on silicon and metals, r²SCAN+rVV10 was off by 0.38 eV on average (70% of their mean size), and too low in 16. On the same structures the error was 0.30 eV (55%) in rev-vdW-DF2, 0.28 eV (51%) in RPBE. RPBE has no dispersion term, so can put a state that dispersion binds, as it does a large adsorbed molecule, far too high. The methods' agreement is therefore also counted without it."], "members": [{"member": "AlMe₂(OiPr) monomer", "note": "Only a later part of the step has a saddle."}, {"member": "AlMe₂Cl monomer", "note": "Its own record lists a doubt. Its path starts with one bond already parted, for which no saddle was located.", "r²SCAN+rVV10": -1.64, "HSE06-D3(BJ)": -1.23, "rev-vdW-DF2": -1.25, "RPBE": -0.59, "ωB97M-V": -1.3}, {"member": "AlMe₃ monomer", "note": "Its own record lists a doubt.", "r²SCAN+rVV10": -1.36, "HSE06-D3(BJ)": -1.0, "rev-vdW-DF2": -0.94, "RPBE": -0.21, "ωB97M-V": -1.02}], "agreement": {"margin": 0.03, "all methods but RPBE": {"on_each_member's_sign": {"agree": 2, "disagree": 0}, "on_each_pair's_order": {"agree": 1, "disagree": 0}}, "all methods": {"on_each_member's_sign": {"agree": 2, "disagree": 0}, "on_each_pair's_order": {"agree": 1, "disagree": 0}}, "HSE06-D3(BJ) against r²SCAN+rVV10": {"on_each_member's_sign": {"agree": 2, "disagree": 0}, "on_each_pair's_order": {"agree": 1, "disagree": 0}, "mean_difference": 0.385, "mean_absolute_difference_as_percent_of_the_mean_size": 25.7, "mean_absolute_difference_in_changes_between_members_as_percent_of_their_mean_size": 17.9}, "rev-vdW-DF2 against r²SCAN+rVV10": {"on_each_member's_sign": {"agree": 2, "disagree": 0}, "on_each_pair's_order": {"agree": 1, "disagree": 0}, "mean_difference": 0.405, "mean_absolute_difference_as_percent_of_the_mean_size": 27.0, "mean_absolute_difference_in_changes_between_members_as_percent_of_their_mean_size": 10.7}, "ωB97M-V against r²SCAN+rVV10": {"on_each_member's_sign": {"agree": 2, "disagree": 0}, "on_each_pair's_order": {"agree": 1, "disagree": 0}, "mean_difference": 0.34, "mean_absolute_difference_as_percent_of_the_mean_size": 22.7, "mean_absolute_difference_in_changes_between_members_as_percent_of_their_mean_size": 0.0}, "RPBE against r²SCAN+rVV10": {"on_each_member's_sign": {"agree": 2, "disagree": 0}, "on_each_pair's_order": {"agree": 1, "disagree": 0}, "mean_difference": 1.1, "mean_absolute_difference_as_percent_of_the_mean_size": 73.3, "mean_absolute_difference_in_changes_between_members_as_percent_of_their_mean_size": 35.7}}}, {"quantity": "the adsorption energy, in eV", "methods_and_checks": ["Plane-wave PAW DFT on slabs in the DFT code, with no zero-point terms. A learned potential proposed the structures, r²SCAN+rVV10 converged them, and any other method is a single point on those. This sort of step hasn't been checked against measurements. Where 17 of our saddles' energies from the gas were set against experiments, mostly for small molecules on silicon and metals, r²SCAN+rVV10 was off by 0.38 eV on average (70% of their mean size), and too low in 16. On the same structures the error was 0.30 eV (55%) in rev-vdW-DF2, 0.28 eV (51%) in RPBE. RPBE has no dispersion term, so can put a state that dispersion binds, as it does a large adsorbed molecule, far too high. The methods' agreement is therefore also counted without it."], "members": [{"member": "AlMe₂(OiPr) monomer", "note": "Its own record lists a doubt. Its path starts with one bond already parted, for which no saddle was located. A deeper minimum, in which a bond had already parted, isn't counted. Its barrier is out of a deeper well, in which a bond has already changed.", "r²SCAN+rVV10": -0.47, "HSE06-D3(BJ)": -0.27, "rev-vdW-DF2": -0.45, "RPBE": 0.03}, {"member": "AlMe₃ monomer", "note": "Its own record lists a doubt. In its adsorbed state the surface is already a radical, so the gas has begun to react. The program warned of one of its states in rev-vdW-DF2 and RPBE.", "r²SCAN+rVV10": -1.6, "HSE06-D3(BJ)": -1.31, "rev-vdW-DF2": -1.12, "RPBE": -0.45, "ωB97M-V": -1.4}], "agreement": {"margin": 0.03, "all methods but RPBE": {"on_each_member's_sign": {"agree": 2, "disagree": 0}, "on_each_pair's_order": {"agree": 1, "disagree": 0}}, "all methods": {"on_each_member's_sign": {"agree": 1, "disagree": 0, "too_close_to_tell": 1}, "on_each_pair's_order": {"agree": 1, "disagree": 0}}, "HSE06-D3(BJ) against r²SCAN+rVV10": {"on_each_member's_sign": {"agree": 2, "disagree": 0}, "on_each_pair's_order": {"agree": 1, "disagree": 0}, "mean_difference": 0.245, "mean_absolute_difference_as_percent_of_the_mean_size": 23.7, "mean_absolute_difference_in_changes_between_members_as_percent_of_their_mean_size": 8.0}, "rev-vdW-DF2 against r²SCAN+rVV10": {"on_each_member's_sign": {"agree": 2, "disagree": 0}, "on_each_pair's_order": {"agree": 1, "disagree": 0}, "mean_difference": 0.25, "mean_absolute_difference_as_percent_of_the_mean_size": 24.2, "mean_absolute_difference_in_changes_between_members_as_percent_of_their_mean_size": 40.7}, "RPBE against r²SCAN+rVV10": {"on_each_member's_sign": {"agree": 1, "disagree": 0, "too_close_to_tell": 1}, "on_each_pair's_order": {"agree": 1, "disagree": 0}, "mean_difference": 0.825, "mean_absolute_difference_as_percent_of_the_mean_size": 79.7, "mean_absolute_difference_in_changes_between_members_as_percent_of_their_mean_size": 57.5}}}, {"quantity": "the reaction energy, in eV", "methods_and_checks": ["Plane-wave PAW DFT on slabs in the DFT code, with no zero-point terms. A learned potential proposed the structures, r²SCAN+rVV10 converged them, and any other method is a single point on those. This sort of step hasn't been checked against measurements. Where 17 of our saddles' energies from the gas were set against experiments, mostly for small molecules on silicon and metals, r²SCAN+rVV10 was off by 0.38 eV on average (70% of their mean size), and too low in 16. On the same structures the error was 0.30 eV (55%) in rev-vdW-DF2, 0.28 eV (51%) in RPBE. RPBE has no dispersion term, so can put a state that dispersion binds, as it does a large adsorbed molecule, far too high. The methods' agreement is therefore also counted without it."], "members": [{"member": "AlMe₂(OiPr) monomer", "note": "Its own record lists a doubt. A deeper minimum, in which a bond had already parted, isn't counted. Its barrier is out of a deeper well, in which a bond has already changed.", "r²SCAN+rVV10": -3.71, "HSE06-D3(BJ)": -3.61, "rev-vdW-DF2": -3.39, "RPBE": -2.68, "ωB97M-V": -3.91}, {"member": "AlMe₂Cl monomer", "note": "Its own record lists a doubt.", "r²SCAN+rVV10": -3.8, "HSE06-D3(BJ)": -3.68, "rev-vdW-DF2": -3.48, "RPBE": -2.79, "ωB97M-V": -3.96}, {"member": "AlMe₃ monomer", "note": "Its own record lists a doubt.", "r²SCAN+rVV10": -3.84, "HSE06-D3(BJ)": -3.78, "rev-vdW-DF2": -3.54, "RPBE": -2.79, "ωB97M-V": -4.05}], "agreement": {"margin": 0.03, "all methods but RPBE": {"on_each_member's_sign": {"agree": 3, "disagree": 0}, "on_each_pair's_order": {"agree": 3, "disagree": 0}}, "all methods": {"on_each_member's_sign": {"agree": 3, "disagree": 0}, "on_each_pair's_order": {"agree": 2, "disagree": 0, "too_close_to_tell": 1}}, "HSE06-D3(BJ) against r²SCAN+rVV10": {"on_each_member's_sign": {"agree": 3, "disagree": 0}, "on_each_pair's_order": {"agree": 3, "disagree": 0}, "mean_difference": 0.0933, "mean_absolute_difference_as_percent_of_the_mean_size": 2.5, "mean_absolute_difference_in_changes_between_members_as_percent_of_their_mean_size": 46.2}, "rev-vdW-DF2 against r²SCAN+rVV10": {"on_each_member's_sign": {"agree": 3, "disagree": 0}, "on_each_pair's_order": {"agree": 3, "disagree": 0}, "mean_difference": 0.313, "mean_absolute_difference_as_percent_of_the_mean_size": 8.3, "mean_absolute_difference_in_changes_between_members_as_percent_of_their_mean_size": 15.4}, "ωB97M-V against r²SCAN+rVV10": {"on_each_member's_sign": {"agree": 3, "disagree": 0}, "on_each_pair's_order": {"agree": 3, "disagree": 0}, "mean_difference": -0.19, "mean_absolute_difference_as_percent_of_the_mean_size": 5.0, "mean_absolute_difference_in_changes_between_members_as_percent_of_their_mean_size": 38.5}, "RPBE against r²SCAN+rVV10": {"on_each_member's_sign": {"agree": 3, "disagree": 0}, "on_each_pair's_order": {"agree": 2, "disagree": 0, "too_close_to_tell": 1}, "mean_difference": 1.03, "mean_absolute_difference_as_percent_of_the_mean_size": 27.2, "mean_absolute_difference_in_changes_between_members_as_percent_of_their_mean_size": 30.8}}}]}